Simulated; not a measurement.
{"formula": "BaHfN2", "space_group": "P4/nmm", "property": "point defect", "of": {"defect": "N vacancy", "site": ["N", "2c", 0.25, 0.25, 0.679]}, "method": {"name": "DD-RSH-CAM supercell at one k-point, with the atoms held where r²SCAN left them after a search in PBEsol, and corrected for its size", "program": "VASP 6.6.1, with our DFT code for the band gap and the permittivities, and pydefect 0.10.1 for the correction", "known_error": "Seven anion vacancies' levels were 0.2 eV from measured ones on average."}, "notes": ["A shallow level's depth isn't the hybrid's own, since the model takes its mass and permittivity from the study in r²SCAN.", "The remaining notes are on the crystal's structure and ground state.", "The gap in r²SCAN is typically 20 to 30% too narrow, by our tests."], "caution": "Some of these results are doubtful; see the notes after them.", "structure": {"origin_choice": 2, "cell": {"a": 4.132, "c": 8.394}, "sites": [["Ba", "2c", 0.25, 0.25, 0.3486], ["Hf", "2c", 0.25, 0.25, 0.9145], ["N", "2a", 0.75, 0.25, 0], ["N", "2c", 0.25, 0.25, 0.679]], "relaxed_in": "r²SCAN", "starting_structure": "a calculated one from the Materials Project"}, "values": {"host_band_gap_eV": 2.61, "stable_charges": [2, 1, 0], "further_charges_may_be_stable": true, "transition_levels": [{"charges": "+2/+1", "above_valence_band_eV": 1.13, "below_conduction_band_eV": 1.48}, {"charges": "+1/0", "above_valence_band_eV": 2.61, "below_conduction_band_eV": 0.0, "kind": "shallow donor"}]}, "ground_state": {"method": "r²SCAN", "program": "our DFT code", "energy_above_hull_meV_per_atom": 0, "magnetic_order": "none"}, "notes_on_the_results": {"notes": ["Charges from +3 to +1 were calculated, in a supercell of 64 atoms whose images lie 11.7 Å apart. There, at one mean-value k-point, away from Γ, VASP relaxed six defect structures with PBEsol, and then, with r²SCAN, the best at each charge that the defect held. A relaxation stops, often at its first step in the second functional, once it is predicted to gain under 4 meV more in the first or 8 meV in the second, and that gain is counted. One that runs out of steps may have up to 50 meV left. The size correction (after Kumagai and Oba) uses a static permittivity of 20 to 31 by axis. Of two sites it is on the one that is lowest at a charge of +3, by 1.13 eV in PBEsol. Its other charges were started only there, and on another site its levels may differ.", "VASP then ran DD-RSH-CAM on three of the defect's structures and on the perfect cell, with the atoms held. Those are the states that were stable in r²SCAN or might become so, and the hybrid hasn't tested any other charge. The valence-band top is the perfect cell's highest level, moved by r²SCAN's step from its k-point to the true top, and the gap of 2.6 eV is DD-RSH-CAM's by our DFT code. These values leave out spin–orbit coupling, which narrows the ground state's gap by 0.07 eV. DD-RSH-CAM's share of exact exchange falls from 100% at short range to 15% at long range, which is the inverse of the crystal's electronic permittivity, and is half way between at 0.4 Å. Where a band edge is made of d levels whose shell isn't full, DD-RSH-CAM's gap can be far too wide: by 1 to 3 eV in the monoxides from MnO to NiO (Liu et al., 2020, J. Phys.: Condens. Matter 32, 015502). In our tests it is 0.7 eV too wide in TiO₂, whose shell is empty, and in LiCoO₂, whose cobalt has no moment, it is 6.5 eV where HSE06 gives 4.2.", "As the Fermi level rises through the gap, the defect's charge goes from +2 to +1, then 0. (+2/+1) lies 1.13 eV above the valence-band top and 1.48 eV below the conduction-band bottom. (+1/0) is shallow: no supercell had that charge, and a hydrogen-like model with a calculated band mass of 0.33 free-electron masses binds it by under 0.01 eV. No negative state was found to be stable in the gap.", "Counting from the valence-band top, the study from r²SCAN's energies, in HSE06's gap of 2.3 eV, has (+2/+1) at 1.05 eV; (+1/0) shallow, under 0.01 eV from the conduction-band bottom by a hydrogen-like model. That puts (+2/+1) 1.23 eV below HSE06's conduction-band bottom.", "At a charge of +2, with one unpaired electron and 66% of the atoms' spin on one Hf, its nearest Hf (at first 1.98 Å away) moves about 0.15 Å outwards. At a charge of +1, its nearest Hf (at first 1.98 Å away) moves about 0.1 Å outwards.", "At a charge of +2, DD-RSH-CAM leaves a force of 0.7 eV/Å, net of any in the perfect cell, on an atom, so that state might gain up to some tenths of an eV by relaxing.", "No run was made at a charge of 0, so a deeper state there isn't ruled out. No run was made at a negative charge, since the search stops where PBEsol shows no level of the defect's own for more electrons, so such a state isn't ruled out."]}, "run_times": {"this_property": ["Our DFT code, r²SCAN DFPT permittivity and Born charges with their ground state (8 atoms, 100 k-points, further k-points of its own for the field's response): 47 s on 4 vCPUs (AMD EPYC).", "Our DFT code, RPA@r²SCAN dielectric matrix at one q-point with its ground state (8 atoms, 4 k-points, 1,287 empty bands, 150 eV screening cutoff): 20 s on 16 vCPUs (AMD EPYC).", "Our DFT code, DD-RSH-CAM single point (8 atoms, 64 k-points): 29 s on 16 vCPUs (AMD EPYC).", "Our DFT code, DD-RSH-CAM's screened stand-in single point with band energies (8 atoms, 64 k-points, bands at 1 k-point): 34 s on 16 vCPUs (AMD EPYC).", "Our DFT code, r²SCAN single point (8 atoms, 64 k-points): 10 s on 4 vCPUs (Intel Xeon Platinum 8488C).", "Our DFT code, HSE06 single point with band energies (8 atoms, 64 k-points, bands at 1 k-point): 25 s on 16 vCPUs (AMD EPYC).", "Our DFT code, r²SCAN single point with band energies (8 atoms, 128 k-points, bands at 4 k-points): 8 s on 4 vCPUs (AMD EPYC).", "Our DFT code, r²SCAN DFPT Γ-point phonons, permittivity and Born charges with their ground state (8 atoms, 100 k-points, further k-points of its own for the field's response): 25 s on 16 vCPUs (AMD EPYC).", "pydefect, finite-size charge corrections, 12 runs: 2 to 4 s each on 4 vCPUs, summing to 27 s.", "Its runs, timed or not, include those on the perfect crystal, and the semilocal search for the defect's structures."]}}